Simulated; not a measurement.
{"formula": "Nb3Br8", "space_group": "R-3m", "property": "a calculation that gave no result", "of": "the optical frequencies, with the atoms that move in each", "method": {"name": "lattice dynamics at Γ, starting from the crystal as relaxed in r²SCAN0", "program": "our DFT code", "in_general": "The harmonic frequencies at the zone centre of the primitive cell are calculated in the ground state's own method and magnetic order, for a metal or an insulator. They leave out the longitudinal shift, anharmonicity and the rest of the zone, so they can't show that a crystal is stable. Against 15 or more crystals' measurements, r²SCAN's and HSE06's highest frequency was typically 2 or 3% off, more if soft. Our DFT code gives the force constants, or VASP the forces on displaced atoms, from which our own scripts take them. The scripts impose the crystal's symmetry and the acoustic sum rule, and find the modes."}, "notes": ["Its times may leave out other runs that it had begun."], "structure": {"cell": {"a": 7.091, "c": 40.882}, "sites": [["Nb", "18h", 0.1329, 0.8671, 0.4151], ["Br", "6c", 0, 0, 0.2173], ["Br", "6c", 0, 0, 0.3668], ["Br", "18h", 0.1644, 0.8356, 0.953], ["Br", "18h", 0.1651, 0.8349, 0.542]], "relaxed_in": "r²SCAN0", "starting_structure": "a measured one from the Crystallography Open Database"}, "notes_on_the_results": {"notes": ["It stopped with an error."]}, "run_times": {"this_calculation": ["Our DFT code, r²SCAN0 finite-difference Γ-point phonons with their ground state, stopped by an error (22 atoms, 16 k-points, spin-polarised): 2.2 h on 32 vCPUs (AMD EPYC)."]}}